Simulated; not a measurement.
{"formula": "K2Cd(CO3)2", "space_group": "R-3m", "property": "orbital make-up of the electronic states", "method": {"name": "r²SCAN, with Löwdin's projections of the states", "program": "our DFT code", "known_error": "In our tests on 61 crystals, our DFT code and VASP agreed within 0.05 eV on a centre and 1 point on a share nine times in ten, but another choice of orbitals often changes a share by 10 to 60% of itself, and typically moves a centre by 0.1 eV, or by 0.3 for an early metal's d and 0.7 for a metal's p."}, "notes": ["Our DFT code projects the states on free atoms' orbitals, made orthogonal by Löwdin's method, and our own script averages over energy, so counts and shares are approximate.", "A shell's centre is the mean energy of the middle 80% of its filled states, over all its element's atoms, and its marks are the means around their 10% and 90% points. Its count includes its share of the bonds, so a formally empty shell has one too.", "What a shell has below the lowest energy that is counted, as in the 2s bands of N, O and F, is left out, so its count can be short.", "In our tests against measurement (in arXiv:1505.05245 and arXiv:2007.11150), r²SCAN put the d states of Zn and Cd 1.6 to 3.2 eV too high.", "Energies are from the valence-band top, and states are counted down to −12 eV, or −17 for K 3p and Cd 4d. A shell may have gaps between its marks, so its centre is a mean and needn't be a level. Weight in a distant band can pull a mark far out, and the centre too.", "The shares of the highest filled and the lowest empty state are means over any states that are degenerate with them. Those within 0.3 eV can differ, since a flatter band nearby can outweigh that state.", "The remaining notes are on the crystal's structure and ground state.", "The gap in r²SCAN is typically 20 to 30% too narrow, by our tests."], "caution": "Some of these results are doubtful; see the notes after them.", "structure": {"cell": {"a": 5.312, "c": 17.951}, "sites": [["K", "6c", 0, 0, 0.2083], ["Cd", "3a", 0, 0, 0], ["C", "6c", 0, 0, 0.4114], ["O", "18h", 0.1401, 0.8599, 0.587]], "relaxed_in": "r²SCAN", "starting_structure": "a calculated one, made by putting other elements into a structure from the Materials Project or the Crystallography Open Database and relaxing it with the learned potential PET-OMat"}, "values": {"filled_shells": {"K 3p": {"electrons_per_atom": 6.0, "centre_eV": -11.89, "lower_mark_eV": -12.1, "upper_mark_eV": -11.7}, "Cd 4d": {"electrons_per_atom": 10.0, "centre_eV": -6.65, "lower_mark_eV": -8.1, "upper_mark_eV": -4.7}, "C 2p": {"electrons_per_atom": 1.4, "centre_eV": -6.03, "lower_mark_eV": -7.3, "upper_mark_eV": -4.8}, "O 2p": {"electrons_per_atom": 4.9, "centre_eV": -3.19, "lower_mark_eV": -7.6, "upper_mark_eV": -0.6}}, "shares_within_0.3_eV_of_the_valence_band_top_percent": {"O 2p": 99, "the rest": 1}, "shares_within_0.3_eV_of_the_conduction_band_bottom_percent": {"C 2p": 16, "O 2p": 6, "the rest": 78}, "shares_of_the_highest_filled_state_percent": {"O 2p": 100}, "shares_of_the_lowest_empty_state_percent": {"C 2p": 15, "O 2p": 4, "the rest": 80}}, "ground_state": {"method": "r²SCAN", "program": "our DFT code", "energy_above_hull_meV_per_atom": 0, "magnetic_order": "none"}, "notes_on_the_results": {"notes": ["The highest energy at which K 3p holds most of the states is −11.61 eV, and the next band begins 2.35 eV above that.", "The rest of the states lies in shells that aren't named, such as most elements' outer s, or in no orbital, as between the atoms. At the conduction-band bottom it is so large that the named shells are a poor description. Most metals' empty p shells aren't projected on, so their neighbours' counts and shares take in part of that weight."]}, "run_times": {"this_property": ["Our DFT code, r²SCAN single point with density of states (11 atoms, 6×6×6 k-mesh, 13×13×13 k-mesh for the density of states): 19 s on 16 vCPUs (Intel Xeon)."]}}